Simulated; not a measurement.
{"formula": "Ag4Sb", "space_group": "I4/m", "property": "plasma frequency and Fermi velocity", "method": {"name": "r²SCAN", "program": "The DFT code and BoltzTraP2 26.3.1", "known_error": "In our tests on 28 metals, its plasma frequencies missed the measured ones by 13% in the median and were mostly too high, most of all in the magnets Fe and FeSn, at 1.7 and 2.6 times the measured."}, "notes": ["BoltzTraP2 interpolated the bands from 352 irreducible k-points. The sums over the Fermi surface are at 300 K, without spin–orbit coupling. The plasma frequency is Drude's, unscreened. All electrons are taken to have one mean free path λ, which isn't calculated. Correlations that make electrons heavier are left out."], "values": {"plasma_frequency_eV": 5.34, "rms_fermi_velocity_1e5_m_per_s": 8.37, "resistivity_times_mean_free_path_1e-16_ohm_m2": 15.8, "lowest_plasma_frequency_eV": 4.8, "highest_plasma_frequency_eV": 5.59, "resistivity_times_mean_free_path_along_best_axis_1e-16_ohm_m2": 14.9, "resistivity_times_mean_free_path_along_worst_axis_1e-16_ohm_m2": 17.8}, "structure": {"cell": {"a": 6.682, "c": 4.254}, "sites": [["Ag", "8h", 0.1926, 0.3997, 0], ["Sb", "2a", 0, 0, 0]], "relaxed_in": "r²SCAN", "starting_structure": "a calculated one from the Alexandria database"}, "ground_state": {"method": "r²SCAN", "program": "dft", "energy_above_hull_meV_per_atom": 54, "magnetic_order": "none"}, "notes_on_the_results": {"notes": ["The plasma frequency is 5.59 eV in the ab plane and 4.80 along c, with a root mean square of 5.34. On their own k-mesh, these sums have 0.30 states per eV and atom at the Fermi level.", "The resistivity times λ is 14.9 × 10⁻¹⁶ Ω m² in the ab plane and 17.8 along c, with a harmonic mean of 15.8."]}, "run_times": {"this_property": ["r²SCAN single point with band energies, 3 runs (5 atoms, 500 k-points): from 11 s (bands at 112 k-points) to 24 s (bands at 320 k-points) on 4 vCPUs (AMD EPYC), summing to 50 s.", "BoltzTraP2, band interpolation and Boltzmann transport, 2 runs (5 atoms, 3 bands): 8 s (112 irreducible k-points) and 8 s (352 irreducible k-points) on 4 vCPUs (AMD EPYC).", "Together these used 4.4 vCPU-minutes."]}}